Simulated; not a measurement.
{"film": "amorphous SiOₓ with x = 1.75", "gas": "Ar", "method": "Plane-wave PAW DFT in VASP 6.6.1, at Γ, in fixed periodic cells with one neutral molecule or atom of the gas. The learned potential PET-MAD-S 1.6, with D3, proposed the sites and paths, and chose the optimiser's steps. Any structure here was then relaxed on r²SCAN+rVV10's own forces, with a cutoff of 400 eV and VASP's standard PAW datasets for most non-metals. Those settings also gave the vibrations, and leave multiple bonds such as N₂'s about 1% too long. Energies are single points at those structures, with more accurate datasets and a cutoff of 600 eV, in r²SCAN+rVV10, rev-vdW-DF2, PBE0-D3(BJ) and r²SCAN. The last lacks long-range dispersion, and any of them may prefer another site or path than the first's. Spin is assumed to be absent. Energies have no zero-point or thermal term, unless they say so.", "cells": "The film is modelled by 5 periodic cells, with no surface, which were chosen from 12 for a low energy and a wide gap. Each was built from chosen groups, with no dangling bond, by Wooten, Winer and Weaire's bond switching on our own rough springs, at a chosen 2.2 g/cm³, so its chemistry is assumed, and a deposited film has more defects. The learned potential PET-MAD-S 1.6 then relaxed each, with or without a brief anneal, and kept whichever of 30 or more local disturbances lowered it, and r²SCAN+rVV10 relaxed it to zero stress. This case tried 5 of them, with their atoms relaxed again in VASP.", "check_against_measurements": "This case has no verdict of its own. r²SCAN+rVV10's medians, with zero-point energy, were compared with measurements by marks that were set beforehand. For He, Ne, H₂, O₂, Ar and N₂ in plain, melt-quenched amorphous SiO₂ they're 0.07 eV from silica glass's heats of solution on average, and five bind too strongly. That passes the mark of 0.1 eV, but is 64% of their mean size, so it shows little more than that they're small. SiO₂ of ordinary density that was built by bond switching does the same.", "known_errors": "These are in r²SCAN+rVV10, with percentages of the values' mean size. A case's cells scatter by 0.12 eV (33%) on average, as a standard deviation, so a median of five is itself rough. In cells of 22 films, nearly all of light elements, eight k-points, relaxing at the final settings, or single points in a second code (our DFT code) each moved the value by at most 0.006 eV (under 2%) on average, as did eight copies of the cell with one molecule, in the learned potential. A harder search from another seed found a site more than 0.05 eV lower in 1 of 30 cells, by 0.38 eV (57% of that one).", "film_alone": {"atoms_in_a_cell": {"Si": 40, "O": 70}, "density_g_per_cm3": 2.25, "median_gap_at_Γ_eV": {"r²SCAN+rVV10": 4.66, "rev-vdW-DF2": 4.25, "PBE0-D3(BJ)": 6.37, "r²SCAN": 4.71}}, "definitions": "A cell's energy of solution is that of moving one molecule or atom from the vacuum to the lowest site found in that cell, and is negative where it binds. The gas has to stay whole, with no new covalent bond, though it may bind to a metal's ion, and H₂O, NH₃, HF and H₂ to any cation. The potential relaxed it from dozens of starts in each cell, and r²SCAN+rVV10 from the lowest few of those. A real film also has rare sites that cells so small lack, which could hold the first of a gas more tightly. The gas's vibrations are harmonic, with the film held. One whose force constant is negative or under 0.05 eV/Å² is listed as soft, and is raised to that wherever it's used. The film's strain energy is that of its atoms as they stand, with the gas taken away, minus the relaxed film's. Two of the film's atoms count as bonded up to 0.33 Å beyond their covalent radii's sum, but not a metal to a metal, Si or Ge, nor two cations that only share an edge. A bond is listed as broken or made only if their distance also changes by more than 0.5 Å.", "cells_with_a_value": 5, "median_energy_of_solution_eV": {"r²SCAN+rVV10": -0.28, "rev-vdW-DF2": -0.25, "PBE0-D3(BJ)": -0.24, "r²SCAN": -0.09}, "methods_with_dispersion_agree": {"on_the_sign": true, "spread_eV": 0.04, "as_a_percent_of_r²SCAN+rVV10's": 14}, "r²SCAN+rVV10's_median_with_the_gas's_zero-point_energy_eV": -0.27, "by_cell": {"cell 1": {"energy_above_the_free_gas_eV": {"r²SCAN+rVV10": -0.3, "rev-vdW-DF2": -0.25, "PBE0-D3(BJ)": -0.24, "r²SCAN": -0.09}, "r²SCAN+rVV10": {"zero-point_energy_above_the_free_gas's_eV": 0.01, "gas's_wavenumbers_per_cm": [20, 50, 80], "nearest_contacts_Å": "Ar···O 3.25, Ar···O 3.28, Ar···O 3.40, Ar···O 3.40, Ar···O 3.46, Ar···O 3.56", "gas's_Bader_charge": 0.0, "from_its_centre_to_the_untouched_film's_nearest_atom_Å": 3.2, "film's_largest_move_Å": "O 0.05", "film's_strain_energy_eV": 0.0, "film's_bonds_changed": "none", "film's_atoms_within_4_Å_of_that_centre": "O -2.47 -2.09 0.36; O 2.67 1.63 -0.98; O -2.62 -0.98 -1.93; O 1.47 0.21 3.06; O 0.07 3.38 0.75; O 3.49 -0.23 0.67; O -0.49 -3.14 1.61; O 0.82 1.94 -2.96; O -1.69 1.30 -2.99; O -1.63 -1.19 3.11; Si -1.52 -3.39 0.39; O -0.68 -3.66 -0.97; Si -3.51 -1.42 -0.65; Si -0.19 3.06 2.34; Si 3.81 0.51 -0.73; Si -0.52 -2.39 3.07; Si 2.05 2.60 -2.13; O -1.68 2.46 2.66"}}, "cell 2": {"energy_above_the_free_gas_eV": {"r²SCAN+rVV10": -0.28, "rev-vdW-DF2": -0.26, "PBE0-D3(BJ)": -0.26, "r²SCAN": -0.09}, "r²SCAN+rVV10": {"zero-point_energy_above_the_free_gas's_eV": 0.01, "gas's_wavenumbers_per_cm": ["soft", 40, 50], "nearest_contacts_Å": "Ar···O 3.41, Ar···O 3.45, Ar···O 3.48, Ar···O 3.56, Ar···O 3.69, Ar···O 3.72", "gas's_Bader_charge": 0.0, "from_its_centre_to_the_untouched_film's_nearest_atom_Å": 3.38, "film's_largest_move_Å": "O 0.03", "film's_strain_energy_eV": 0.0, "film's_bonds_changed": "none", "film's_atoms_within_4_Å_of_that_centre": "O -0.04 -0.90 3.29; O -2.74 2.08 0.29; O 3.15 0.04 -1.49; O -2.48 -0.20 2.55; O -0.62 2.48 -2.67; O 3.16 -1.92 0.45; O -2.82 1.14 -2.14; O 2.91 0.94 2.16; O 0.80 2.36 2.92; O 1.45 -2.74 2.28; Si -1.31 0.05 3.64; O 2.03 2.18 -2.52"}}, "cell 3": {"energy_above_the_free_gas_eV": {"r²SCAN+rVV10": -0.27, "rev-vdW-DF2": -0.22, "PBE0-D3(BJ)": -0.23, "r²SCAN": -0.06}, "r²SCAN+rVV10": {"zero-point_energy_above_the_free_gas's_eV": 0.01, "gas's_wavenumbers_per_cm": [50, 60, 70], "nearest_contacts_Å": "Ar···O 3.24, Ar···O 3.29, Ar···O 3.32, Ar···O 3.38, Ar···O 3.40, Ar···O 3.41", "gas's_Bader_charge": 0.0, "from_its_centre_to_the_untouched_film's_nearest_atom_Å": 3.17, "film's_largest_move_Å": "O 0.08", "film's_strain_energy_eV": 0.0, "film's_bonds_changed": "none", "film's_atoms_within_4_Å_of_that_centre": "O -2.85 1.48 0.36; O 2.55 1.83 0.95; O 0.88 -2.73 1.67; O -0.68 0.72 -3.23; O 1.28 -2.29 -2.15; O 2.08 -0.01 2.71; O 2.66 1.51 -1.62; O -1.41 -1.82 2.64; O -1.83 2.60 -1.72; Si 0.07 -2.30 3.02; O -3.41 -0.98 1.41; Si -3.40 0.64 1.63; Si -0.87 2.32 -2.95; O 0.63 2.88 -2.65; Si -2.66 2.92 -0.37"}}, "cell 4": {"energy_above_the_free_gas_eV": {"r²SCAN+rVV10": -0.26, "rev-vdW-DF2": -0.22, "PBE0-D3(BJ)": -0.23, "r²SCAN": -0.07}, "r²SCAN+rVV10": {"zero-point_energy_above_the_free_gas's_eV": 0.01, "gas's_wavenumbers_per_cm": [30, 50, 80], "nearest_contacts_Å": "Ar···O 3.28, Ar···O 3.29, Ar···O 3.34, Ar···O 3.35, Ar···O 3.45, Ar···O 3.47", "gas's_Bader_charge": 0.0, "from_its_centre_to_the_untouched_film's_nearest_atom_Å": 3.25, "film's_largest_move_Å": "O 0.04", "film's_strain_energy_eV": 0.0, "film's_bonds_changed": "none", "film's_atoms_within_4_Å_of_that_centre": "O -2.06 2.00 -1.59; O 3.27 0.31 -0.13; O 2.47 -1.93 1.16; O -2.30 0.48 2.39; O -1.14 0.18 -3.25; O -0.89 2.65 2.05; O -1.46 -2.68 -1.93; O -3.11 -0.50 -1.85; Si -2.47 0.80 -2.60; O 0.55 3.37 -1.55; Si -2.41 2.09 2.13; O 1.51 0.26 -3.53; Si 3.73 -1.09 0.55; O 1.31 3.58 0.99; O -3.18 2.29 0.73"}}, "cell 5": {"energy_above_the_free_gas_eV": {"r²SCAN+rVV10": -0.28, "rev-vdW-DF2": -0.28, "PBE0-D3(BJ)": -0.26, "r²SCAN": -0.09}, "r²SCAN+rVV10": {"zero-point_energy_above_the_free_gas's_eV": 0.01, "gas's_wavenumbers_per_cm": [20, 40, 50], "nearest_contacts_Å": "Ar···O 3.44, Ar···O 3.45, Ar···O 3.56, Ar···O 3.58, Ar···O 3.58, Ar···O 3.63", "gas's_Bader_charge": 0.0, "from_its_centre_to_the_untouched_film's_nearest_atom_Å": 3.44, "film's_largest_move_Å": "O 0.01", "film's_strain_energy_eV": 0.0, "film's_bonds_changed": "none", "film's_atoms_within_4_Å_of_that_centre": "O 1.47 -1.17 -2.89; O -1.79 -2.06 2.12; O 0.78 3.19 1.38; O 2.47 2.54 -0.51; O 2.23 -2.73 0.63; O -0.09 0.91 -3.51; O -0.10 -3.63 -0.47; O 3.59 -0.72 0.25; O -3.74 0.19 0.01; Si 0.86 -3.56 0.84; Si -0.38 -2.70 2.64"}}}, "run_times": ["r²SCAN+rVV10 relaxation and vibrations of the free gas, in VASP (1 atoms): 98 s on 16 vCPUs (Intel Xeon).", "single points in r²SCAN+rVV10, then rev-vdW-DF2, then r²SCAN, then PBE0-D3(BJ), in VASP, 16 runs (1 to 111 atoms): 177 to 2,340 s each on 16 vCPUs (AMD EPYC, Intel Xeon).", "r²SCAN+rVV10 relaxation of the film alone, in VASP, 8 runs (110 atoms): 211 to 522 s each on 16 vCPUs (AMD EPYC, Intel Xeon).", "the search for sites and paths with the learned potential PET-MAD-S 1.6, 5 runs (111 atoms): 893 to 2,869 s each on 16 vCPUs (AMD EPYC).", "r²SCAN+rVV10 relaxation of the gas at a site, in VASP, 18 runs (111 atoms): 132 to 504 s each on 16 vCPUs (AMD EPYC, Intel Xeon).", "r²SCAN+rVV10 search for the saddle at a top, in VASP, 11 runs (111 atoms): 384 to 884 s each on 16 vCPUs (AMD EPYC, Intel Xeon).", "r²SCAN+rVV10 relaxations from both sides of the highest top, in VASP, 5 runs (111 atoms): 949 to 2,016 s each on 16 vCPUs (AMD EPYC, Intel Xeon).", "single points in r²SCAN+rVV10, in VASP, 10 runs (110 atoms): 268 to 562 s each on 16 vCPUs (AMD EPYC, Intel Xeon).", "r²SCAN+rVV10 vibrations of the gas in the held film, in VASP, 10 runs (111 atoms): 422 to 565 s each on 16 vCPUs (AMD EPYC, Intel Xeon)."]}